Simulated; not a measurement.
{"formula": "SrMg2Au4Zn", "space_group": "R-3m", "property": "plasma frequency and Fermi velocity", "method": {"name": "r²SCAN", "program": "The DFT code and BoltzTraP2 26.3.1", "known_error": "In our tests on 28 metals, its plasma frequencies missed the measured ones by 13% in the median and were mostly too high, most of all in the magnets Fe and FeSn, at 1.7 and 2.6 times the measured."}, "notes": ["BoltzTraP2 interpolated the bands from 319 irreducible k-points. The sums over the Fermi surface are at 300 K, without spin–orbit coupling. The plasma frequency is Drude's, unscreened. All electrons are taken to have one mean free path λ, which isn't calculated. Correlations that make electrons heavier are left out."], "values": {"plasma_frequency_eV": 4.86, "rms_fermi_velocity_1e5_m_per_s": 7.97, "resistivity_times_mean_free_path_1e-16_ohm_m2": 17.9, "lowest_plasma_frequency_eV": 3.35, "highest_plasma_frequency_eV": 5.46, "resistivity_times_mean_free_path_along_best_axis_1e-16_ohm_m2": 14.7, "resistivity_times_mean_free_path_along_worst_axis_1e-16_ohm_m2": 31.9}, "structure": {"cell": {"a": 4.534, "c": 27.756}, "sites": [["Sr", "3a", 0, 0, 0], ["Mg", "6c", 0, 0, 0.2347], ["Au", "6c", 0, 0, 0.1338], ["Au", "6c", 0, 0, 0.4045], ["Zn", "3b", 0, 0, 0.5]], "relaxed_in": "r²SCAN", "starting_structure": "a calculated one from the Alexandria database"}, "ground_state": {"method": "r²SCAN", "program": "dft", "energy_above_hull_meV_per_atom": 72, "magnetic_order": "none"}, "notes_on_the_results": {"notes": ["The plasma frequency is 5.46 eV in the ab plane and 3.35 along c, with a root mean square of 4.86. On their own k-mesh, these sums have 0.29 states per eV and atom at the Fermi level.", "The resistivity times λ is 14.7 × 10⁻¹⁶ Ω m² in the ab plane and 31.9 along c, with a harmonic mean of 17.9."]}, "run_times": {"this_property": ["r²SCAN single point with band energies (8 atoms, 338 k-points, bands at 50 k-points): 25 s on 4 vCPUs (Intel Xeon).", "r²SCAN single point with band energies, 4 runs (8 atoms, 338 k-points): from 11 s (bands at 144 k-points) to 39 s (bands at 320 k-points) on 16 vCPUs (Intel Xeon), summing to 91 s.", "BoltzTraP2, band interpolation and Boltzmann transport, 3 runs (8 atoms): from 8 s (5 bands, 50 irreducible k-points) to 12 s (6 bands, 319 irreducible k-points) on 4 vCPUs (AMD EPYC), summing to 28 s.", "Together these used 28 vCPU-minutes."]}}